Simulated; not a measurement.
{"formula": "Sc2ZrCo", "space_group": "P4/mmm", "property": "magnetic ground state among collinear orders", "method": {"name": "r²SCAN", "program": "dft", "known_error": "On metals of V to Ni other than oxides and halides in our tests, it told rightly whether a magnet has a net moment or is an antiferromagnet in 82 of 96, made strong magnets' net moments 14% too large on average, and gave moments to 13 of 22 that have no magnetic order. Its competing phases and elements may have used any of our builds. Put on one zero, their energies agreed within 0.13 meV per atom in nine of ten, but about one magnetic run in fifty ended in another state."}, "notes": ["The moments are spins alone, and a site's is that within a sphere whose radius is about 0.4 of its atom's shortest bond.", "r²SCAN puts the magnetic metals Cr, Fe and Co too low in energy beside many of their compounds, so one that has been made can seem unstable, most of all where that element is among its competing phases.", "Plain r²SCAN's moments in the antiferromagnetic metals that we tested were about right where the measured ones are large, but 1 to 2 μB too high where those are about 2 μB or less. Plain r²SCAN also gives moments, small or large, to many metals that have no magnetic order."], "caution": "Some of these results are doubtful; see the notes after them.", "structure": {"cell": {"a": 3.199, "c": 7.714}, "sites": [["Sc", "2g", 0, 0, 0.3029], ["Zr", "1c", 0.5, 0.5, 0], ["Co", "1d", 0.5, 0.5, 0.5]], "relaxed_in": "r²SCAN", "starting_structure": "a calculated one from the Alexandria database"}, "values": {"magnetic_order": "antiferromagnetic", "kind_of_order_is_decided_in_this_method": true, "net_moment_μB_per_formula_unit": 0.0, "site_moments_μB": {"Sc": [0.05, -0.05], "Co": [1.29, -1.29]}, "list_of_orders": [{"order": "the ground state's order (spins opposed in none of the Co–Co pairs at 3.19 Å, none at 4.51 Å and all at 7.78 Å)", "energy_meV_per_magnetic_atom": -26}, {"order": "parallel spins", "energy_meV_per_magnetic_atom": 0}, {"order": "spins opposed in half of the Co–Co pairs at 3.19 Å, all at 4.51 Å and none at 7.78 Å", "energy_meV_per_magnetic_atom": 76}, {"order": "spins opposed in half of the Co–Co pairs at 3.19 Å, all at 4.51 Å and all at 7.78 Å", "energy_meV_per_magnetic_atom": 103}, {"order": "spins opposed in all of the Co–Co pairs at 3.19 Å, none at 4.51 Å and none at 7.78 Å", "energy_meV_per_magnetic_atom": 164}]}, "ground_state": {"method": "r²SCAN", "program": "dft", "energy_above_hull_meV_per_atom": 52}, "notes_on_the_results": {"notes": ["By their coarse meshes of k-points, the list's energies can be several meV off.", "Spins are parallel out to 7.15 Å, and opposed in all of the Co–Co pairs at 7.71 Å and in all at 8.35 Å. The spins form alternating (001) layers, 7.7 Å apart.", "This is the lowest state found from eight collinear starts. The list's distances and energies, per Co, are from rougher runs with fewer k-points, on the structure relaxed from parallel spins. With the two compared states relaxed and with the full k-points, this state lies 27 meV per Co below parallel spins. The list leaves out further states, from +125 up."]}}